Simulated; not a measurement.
{"formula": "AlPO4", "space_group": "C2", "property": "infrared spectrum", "method": {"name": "r²SCAN, from the harmonic vibrations at Γ and the Born charges", "program": "dft", "known_error": "In our tests of r²SCAN on 200 measured infrared and Raman lines of 41 crystals, half of the frequencies were within 1.6% and nine in ten within 7%, soft ones worst, but no intensity was compared with a measurement."}, "notes": ["By symmetry, the optical modes are 53A + 52B, seen in both Raman and infrared spectra.", "Only a few kinds of bond are examined in naming a mode's motion, so it may also stretch others.", "The lines are at their harmonic, transverse frequencies. Stability away from Γ wasn't calculated. Intensities are areas, averaged over directions and for a mole of the formula as it's written. A relative one has the largest as 100. Brackets give the direction of the field that is absorbed. Only the main shares of the kinetic energy are given.", "The remaining notes are on the crystal's structure and ground state.", "A real form can lie above another if it is made at high pressure or temperature. DFT can also misrank two forms, as r²SCAN puts rutile above anatase, and hcp Co above bcc.", "The gap in r²SCAN is typically 20 to 30% too narrow, by our tests."], "caution": "Some of these results are doubtful; see the notes after them.", "values": {"infrared_active_lines": 105, "strongest_line_cm-1": 1120, "its_intensity_km_per_mol": 677, "total_intensity_km_per_mol": 4368, "highest_polar_longitudinal_frequency_cm-1": 1266, "lines": [{"frequency_cm-1": 28, "symmetry": "B (⊥ b)", "relative_intensity": 0, "raman_active": true, "kinetic_energy": "O 89%", "motion": "turns PO₄ groups"}, {"frequency_cm-1": 48, "symmetry": "B (⊥ b)", "relative_intensity": 0, "raman_active": true, "kinetic_energy": "O 94%", "motion": "turns PO₄ groups"}, {"frequency_cm-1": 52, "symmetry": "A (∥ b)", "relative_intensity": 0, "raman_active": true, "kinetic_energy": "O 58%, P 22%, Al 20%", "motion": "shifts PO₄ groups"}, {"frequency_cm-1": 69, "symmetry": "A (∥ b)", "relative_intensity": 0, "raman_active": true, "kinetic_energy": "O 69%, Al 16%, P 15%"}, {"frequency_cm-1": 74, "symmetry": "A (∥ b)", "relative_intensity": 0, "raman_active": true, "kinetic_energy": "O 75%, P 17%"}, {"frequency_cm-1": 79, "symmetry": "B (⊥ b)", "relative_intensity": 0, "raman_active": true, "kinetic_energy": "O 70%, P 16%"}, {"frequency_cm-1": 86, "symmetry": "B (⊥ b)", "relative_intensity": 0, "raman_active": true, "kinetic_energy": "O 70%, Al 16%"}, {"frequency_cm-1": 87, "symmetry": "A (∥ b)", "relative_intensity": 0, "raman_active": true, "kinetic_energy": "O 68%, P 18%"}, {"frequency_cm-1": 92, "symmetry": "B (⊥ b)", "relative_intensity": 0, "raman_active": true, "kinetic_energy": "O 65%, P 19%, Al 16%"}, {"frequency_cm-1": 98, "symmetry": "A (∥ b)", "relative_intensity": 0, "raman_active": true, "kinetic_energy": "O 82%", "motion": "turns PO₄ groups"}, {"frequency_cm-1": 105, "symmetry": "B (⊥ b)", "relative_intensity": 0, "raman_active": true, "kinetic_energy": "O 70%, Al 16%"}, {"frequency_cm-1": 114, "symmetry": "A (∥ b)", "relative_intensity": 0, "raman_active": true, "kinetic_energy": "O 73%, P 18%"}, {"frequency_cm-1": 120, "symmetry": "B (⊥ b)", "relative_intensity": 0, "raman_active": true, "kinetic_energy": "O 72%"}, {"frequency_cm-1": 138, "symmetry": "A (∥ b)", "relative_intensity": 0, "raman_active": true, "kinetic_energy": "O 95%", "motion": "turns PO₄ groups"}, {"frequency_cm-1": 144, "symmetry": "B (⊥ b)", "relative_intensity": 0, "raman_active": true, "kinetic_energy": "O 65%, P 22%", "motion": "shifts PO₄ groups"}, {"frequency_cm-1": 144, "symmetry": "A (∥ b)", "relative_intensity": 0, "raman_active": true, "kinetic_energy": "O 84%", "motion": "turns PO₄ groups"}, {"frequency_cm-1": 151, "symmetry": "A (∥ b)", "relative_intensity": 0, "raman_active": true, "kinetic_energy": "O 58%, Al 22%, P 20%"}, {"frequency_cm-1": 157, "symmetry": "B (⊥ b)", "relative_intensity": 0, "raman_active": true, "kinetic_energy": "O 76%, P 18%"}, {"frequency_cm-1": 172, "symmetry": "B (⊥ b)", "relative_intensity": 0, "raman_active": true, "kinetic_energy": "O 77%"}, {"frequency_cm-1": 183, "symmetry": "A (∥ b)", "relative_intensity": 0, "raman_active": true, "kinetic_energy": "O 79%"}, {"frequency_cm-1": 200, "symmetry": "A (∥ b)", "relative_intensity": 0, "raman_active": true, "kinetic_energy": "O 81%", "motion": "turns PO₄ groups"}, {"frequency_cm-1": 213, "symmetry": "B (⊥ b)", "relative_intensity": 0, "raman_active": true, "kinetic_energy": "O 79%"}, {"frequency_cm-1": 216, "symmetry": "A (∥ b)", "relative_intensity": 0, "raman_active": true, "kinetic_energy": "O 89%", "motion": "turns PO₄ groups"}, {"frequency_cm-1": 223, "symmetry": "A (∥ b)", "relative_intensity": 0, "raman_active": true, "kinetic_energy": "O 59%, P 25%, Al 16%", "motion": "shifts PO₄ groups"}, {"frequency_cm-1": 224, "symmetry": "A (∥ b)", "relative_intensity": 0, "raman_active": true, "kinetic_energy": "O 85%", "motion": "turns PO₄ groups"}, {"frequency_cm-1": 224, "symmetry": "B (⊥ b)", "relative_intensity": 0, "raman_active": true, "kinetic_energy": "O 87%", "motion": "turns PO₄ groups"}, {"frequency_cm-1": 236, "symmetry": "A (∥ b)", "relative_intensity": 0, "raman_active": true, "kinetic_energy": "O 81%", "motion": "turns PO₄ groups"}, {"frequency_cm-1": 237, "symmetry": "B (⊥ b)", "relative_intensity": 0, "raman_active": true, "kinetic_energy": "O 77%"}, {"frequency_cm-1": 245, "symmetry": "B (⊥ b)", "relative_intensity": 1, "raman_active": true, "kinetic_energy": "O 87%", "motion": "turns PO₄ groups"}, {"frequency_cm-1": 281, "symmetry": "B (⊥ b)", "relative_intensity": 0, "raman_active": true, "kinetic_energy": "O 83%"}, {"frequency_cm-1": 286, "symmetry": "A (∥ b)", "relative_intensity": 0, "raman_active": true, "kinetic_energy": "O 71%, P 18%"}, {"frequency_cm-1": 318, "symmetry": "B (⊥ b)", "relative_intensity": 0, "raman_active": true, "kinetic_energy": "O 87%"}, {"frequency_cm-1": 325, "symmetry": "A (∥ b)", "relative_intensity": 0, "raman_active": true, "kinetic_energy": "O 73%, P 17%"}, {"frequency_cm-1": 357, "symmetry": "A (∥ b)", "relative_intensity": 1, "raman_active": true, "kinetic_energy": "O 79%, Al 20%", "motion": "bends PO₄ groups"}, {"frequency_cm-1": 359, "symmetry": "A (∥ b)", "relative_intensity": 0, "raman_active": true, "kinetic_energy": "O 81%, Al 18%", "motion": "bends PO₄ groups"}, {"frequency_cm-1": 360, "symmetry": "B (⊥ b)", "relative_intensity": 0, "raman_active": true, "kinetic_energy": "O 84%, Al 16%", "motion": "bends PO₄ groups"}, {"frequency_cm-1": 368, "symmetry": "B (⊥ b)", "relative_intensity": 4, "raman_active": true, "kinetic_energy": "O 65%, Al 32%"}, {"frequency_cm-1": 373, "symmetry": "A (∥ b)", "relative_intensity": 0, "raman_active": true, "kinetic_energy": "O 86%", "motion": "bends PO₄ groups"}, {"frequency_cm-1": 373, "symmetry": "B (⊥ b)", "relative_intensity": 0, "raman_active": true, "kinetic_energy": "O 80%, Al 19%", "motion": "bends PO₄ groups"}, {"frequency_cm-1": 381, "symmetry": "A (∥ b)", "relative_intensity": 0, "raman_active": true, "kinetic_energy": "O 84%", "motion": "bends PO₄ groups"}, {"frequency_cm-1": 386, "symmetry": "B (⊥ b)", "relative_intensity": 0, "raman_active": true, "kinetic_energy": "O 73%, Al 25%", "motion": "bends PO₄ groups"}, {"frequency_cm-1": 393, "symmetry": "A (∥ b)", "relative_intensity": 1, "raman_active": true, "kinetic_energy": "O 63%, Al 26%"}, {"frequency_cm-1": 401, "symmetry": "B (⊥ b)", "relative_intensity": 2, "raman_active": true, "kinetic_energy": "O 84%", "motion": "bends PO₄ groups"}, {"frequency_cm-1": 404, "symmetry": "A (∥ b)", "relative_intensity": 7, "raman_active": true, "kinetic_energy": "O 74%, Al 24%", "motion": "bends PO₄ groups"}, {"frequency_cm-1": 405, "symmetry": "B (⊥ b)", "relative_intensity": 2, "raman_active": true, "kinetic_energy": "O 76%, Al 21%", "motion": "bends PO₄ groups"}, {"frequency_cm-1": 418, "symmetry": "A (∥ b)", "relative_intensity": 0, "raman_active": true, "kinetic_energy": "O 61%, Al 34%"}, {"frequency_cm-1": 428, "symmetry": "A (∥ b)", "relative_intensity": 4, "raman_active": true, "kinetic_energy": "O 63%, Al 30%"}, {"frequency_cm-1": 433, "symmetry": "B (⊥ b)", "relative_intensity": 12, "raman_active": true, "kinetic_energy": "O 60%, Al 34%", "motion": "bends PO₄ groups"}, {"frequency_cm-1": 440, "symmetry": "B (⊥ b)", "relative_intensity": 4, "raman_active": true, "kinetic_energy": "O 66%, Al 24%", "motion": "bends PO₄ groups"}, {"frequency_cm-1": 445, "symmetry": "A (∥ b)", "relative_intensity": 8, "raman_active": true, "kinetic_energy": "O 63%, Al 28%", "motion": "bends PO₄ groups"}, {"frequency_cm-1": 453, "symmetry": "B (⊥ b)", "relative_intensity": 21, "raman_active": true, "kinetic_energy": "O 66%, Al 27%", "motion": "bends PO₄ groups"}, {"frequency_cm-1": 457, "symmetry": "B (⊥ b)", "relative_intensity": 0, "raman_active": true, "kinetic_energy": "O 70%, Al 20%", "motion": "bends PO₄ groups"}, {"frequency_cm-1": 461, "symmetry": "B (⊥ b)", "relative_intensity": 9, "raman_active": true, "kinetic_energy": "O 78%", "motion": "bends PO₄ groups"}, {"frequency_cm-1": 462, "symmetry": "A (∥ b)", "relative_intensity": 19, "raman_active": true, "kinetic_energy": "O 71%, Al 19%", "motion": "bends PO₄ groups"}, {"frequency_cm-1": 473, "symmetry": "A (∥ b)", "relative_intensity": 0, "raman_active": true, "kinetic_energy": "O 73%, Al 19%", "motion": "bends PO₄ groups"}, {"frequency_cm-1": 478, "symmetry": "A (∥ b)", "relative_intensity": 9, "raman_active": true, "kinetic_energy": "O 79%, Al 16%", "motion": "bends PO₄ groups"}, {"frequency_cm-1": 479, "symmetry": "B (⊥ b)", "relative_intensity": 14, "raman_active": true, "kinetic_energy": "O 79%", "motion": "bends PO₄ groups"}, {"frequency_cm-1": 486, "symmetry": "A (∥ b)", "relative_intensity": 0, "raman_active": true, "kinetic_energy": "O 77%, Al 18%", "motion": "bends PO₄ groups"}, {"frequency_cm-1": 507, "symmetry": "A (∥ b)", "relative_intensity": 0, "raman_active": true, "kinetic_energy": "O 70%, Al 25%", "motion": "bends PO₄ groups"}, {"frequency_cm-1": 518, "symmetry": "B (⊥ b)", "relative_intensity": 2, "raman_active": true, "kinetic_energy": "O 55%, Al 37%"}, {"frequency_cm-1": 528, "symmetry": "A (∥ b)", "relative_intensity": 2, "raman_active": true, "kinetic_energy": "Al 47%, O 43%"}, {"frequency_cm-1": 554, "symmetry": "B (⊥ b)", "relative_intensity": 6, "raman_active": true, "kinetic_energy": "Al 51%, O 47%"}, {"frequency_cm-1": 559, "symmetry": "B (⊥ b)", "relative_intensity": 10, "raman_active": true, "kinetic_energy": "O 59%, Al 33%"}, {"frequency_cm-1": 634, "symmetry": "B (⊥ b)", "relative_intensity": 1, "raman_active": true, "kinetic_energy": "P 40%, O 38%, Al 22%", "motion": "bends PO₄ groups"}, {"frequency_cm-1": 637, "symmetry": "A (∥ b)", "relative_intensity": 0, "raman_active": true, "kinetic_energy": "O 46%, P 33%, Al 22%", "motion": "bends PO₄ groups"}, {"frequency_cm-1": 652, "symmetry": "B (⊥ b)", "relative_intensity": 4, "raman_active": true, "kinetic_energy": "O 46%, P 36%, Al 18%", "motion": "bends PO₄ groups"}, {"frequency_cm-1": 681, "symmetry": "B (⊥ b)", "relative_intensity": 4, "raman_active": true, "kinetic_energy": "O 39%, P 34%, Al 28%", "motion": "bends PO₄ groups"}, {"frequency_cm-1": 688, "symmetry": "A (∥ b)", "relative_intensity": 0, "raman_active": true, "kinetic_energy": "Al 36%, O 32%, P 32%"}, {"frequency_cm-1": 702, "symmetry": "B (⊥ b)", "relative_intensity": 7, "raman_active": true, "kinetic_energy": "Al 41%, P 32%, O 27%", "motion": "stretches Al–O"}, {"frequency_cm-1": 711, "symmetry": "A (∥ b)", "relative_intensity": 0, "raman_active": true, "kinetic_energy": "Al 38%, P 33%, O 28%", "motion": "stretches Al–O"}, {"frequency_cm-1": 715, "symmetry": "A (∥ b)", "relative_intensity": 0, "raman_active": true, "kinetic_energy": "Al 39%, P 31%, O 30%", "motion": "stretches Al–O"}, {"frequency_cm-1": 717, "symmetry": "B (⊥ b)", "relative_intensity": 2, "raman_active": true, "kinetic_energy": "Al 37%, P 34%, O 29%", "motion": "stretches Al–O"}, {"frequency_cm-1": 719, "symmetry": "A (∥ b)", "relative_intensity": 0, "raman_active": true, "kinetic_energy": "Al 39%, P 33%, O 29%", "motion": "stretches Al–O"}, {"frequency_cm-1": 721, "symmetry": "B (⊥ b)", "relative_intensity": 3, "raman_active": true, "kinetic_energy": "Al 36%, P 32%, O 31%", "motion": "stretches Al–O"}, {"frequency_cm-1": 723, "symmetry": "B (⊥ b)", "relative_intensity": 1, "raman_active": true, "kinetic_energy": "Al 37%, O 33%, P 30%", "motion": "stretches Al–O"}, {"frequency_cm-1": 726, "symmetry": "A (∥ b)", "relative_intensity": 0, "raman_active": true, "kinetic_energy": "Al 37%, O 32%, P 31%", "motion": "stretches Al–O"}, {"frequency_cm-1": 728, "symmetry": "A (∥ b)", "relative_intensity": 6, "raman_active": true, "kinetic_energy": "Al 36%, O 32%, P 32%", "motion": "stretches Al–O"}, {"frequency_cm-1": 731, "symmetry": "B (⊥ b)", "relative_intensity": 0, "raman_active": true, "kinetic_energy": "O 37%, Al 35%, P 28%", "motion": "stretches Al–O"}, {"frequency_cm-1": 740, "symmetry": "B (⊥ b)", "relative_intensity": 0, "raman_active": true, "kinetic_energy": "Al 36%, O 32%, P 32%", "motion": "stretches Al–O"}, {"frequency_cm-1": 755, "symmetry": "A (∥ b)", "relative_intensity": 0, "raman_active": true, "kinetic_energy": "O 36%, Al 35%, P 29%", "motion": "bends PO₄ groups"}, {"frequency_cm-1": 758, "symmetry": "A (∥ b)", "relative_intensity": 0, "raman_active": true, "kinetic_energy": "O 39%, Al 32%, P 29%", "motion": "bends PO₄ groups"}, {"frequency_cm-1": 1099, "symmetry": "A (∥ b)", "relative_intensity": 44, "raman_active": true, "kinetic_energy": "O 68%, P 31%", "motion": "stretches P–O antisymmetrically"}, {"frequency_cm-1": 1099, "symmetry": "B (⊥ b)", "relative_intensity": 6, "raman_active": true, "kinetic_energy": "O 68%, P 32%", "motion": "stretches P–O antisymmetrically"}, {"frequency_cm-1": 1107, "symmetry": "A (∥ b)", "relative_intensity": 40, "raman_active": true, "kinetic_energy": "O 69%, P 30%", "motion": "stretches P–O antisymmetrically"}, {"frequency_cm-1": 1107, "symmetry": "B (⊥ b)", "relative_intensity": 30, "raman_active": true, "kinetic_energy": "O 68%, P 31%", "motion": "stretches P–O antisymmetrically"}, {"frequency_cm-1": 1108, "symmetry": "B (⊥ b)", "relative_intensity": 64, "raman_active": true, "kinetic_energy": "O 69%, P 30%", "motion": "stretches P–O antisymmetrically"}, {"frequency_cm-1": 1109, "symmetry": "A (∥ b)", "relative_intensity": 28, "raman_active": true, "kinetic_energy": "O 70%, P 29%", "motion": "stretches P–O antisymmetrically"}, {"frequency_cm-1": 1112, "symmetry": "A (∥ b)", "relative_intensity": 1, "raman_active": true, "kinetic_energy": "O 73%, P 25%", "motion": "stretches P–O antisymmetrically"}, {"frequency_cm-1": 1117, "symmetry": "A (∥ b)", "relative_intensity": 0, "raman_active": true, "kinetic_energy": "O 75%, P 24%", "motion": "stretches P–O antisymmetrically"}, {"frequency_cm-1": 1120, "symmetry": "B (⊥ b)", "relative_intensity": 100, "raman_active": true, "kinetic_energy": "O 70%, P 28%", "motion": "stretches P–O antisymmetrically"}, {"frequency_cm-1": 1123, "symmetry": "A (∥ b)", "relative_intensity": 43, "raman_active": true, "kinetic_energy": "O 69%, P 30%", "motion": "stretches P–O antisymmetrically"}, {"frequency_cm-1": 1123, "symmetry": "B (⊥ b)", "relative_intensity": 34, "raman_active": true, "kinetic_energy": "O 69%, P 30%", "motion": "stretches P–O antisymmetrically"}, {"frequency_cm-1": 1127, "symmetry": "A (∥ b)", "relative_intensity": 0, "raman_active": true, "kinetic_energy": "O 74%, P 26%", "motion": "stretches P–O antisymmetrically"}, {"frequency_cm-1": 1128, "symmetry": "B (⊥ b)", "relative_intensity": 42, "raman_active": true, "kinetic_energy": "O 70%, P 28%", "motion": "stretches P–O antisymmetrically"}, {"frequency_cm-1": 1131, "symmetry": "A (∥ b)", "relative_intensity": 0, "raman_active": true, "kinetic_energy": "O 90%", "motion": "stretches P–O"}, {"frequency_cm-1": 1143, "symmetry": "B (⊥ b)", "relative_intensity": 5, "raman_active": true, "kinetic_energy": "O 91%", "motion": "stretches P–O"}, {"frequency_cm-1": 1148, "symmetry": "A (∥ b)", "relative_intensity": 0, "raman_active": true, "kinetic_energy": "O 86%", "motion": "stretches P–O"}, {"frequency_cm-1": 1152, "symmetry": "B (⊥ b)", "relative_intensity": 5, "raman_active": true, "kinetic_energy": "O 90%", "motion": "stretches P–O"}, {"frequency_cm-1": 1154, "symmetry": "B (⊥ b)", "relative_intensity": 8, "raman_active": true, "kinetic_energy": "O 91%", "motion": "stretches P–O"}, {"frequency_cm-1": 1159, "symmetry": "A (∥ b)", "relative_intensity": 0, "raman_active": true, "kinetic_energy": "O 91%", "motion": "stretches P–O symmetrically"}, {"frequency_cm-1": 1219, "symmetry": "B (⊥ b)", "relative_intensity": 4, "raman_active": true, "kinetic_energy": "O 70%, P 29%", "motion": "stretches P–O antisymmetrically"}, {"frequency_cm-1": 1225, "symmetry": "A (∥ b)", "relative_intensity": 0, "raman_active": true, "kinetic_energy": "O 67%, P 32%", "motion": "stretches P–O antisymmetrically"}, {"frequency_cm-1": 1229, "symmetry": "B (⊥ b)", "relative_intensity": 6, "raman_active": true, "kinetic_energy": "O 69%, P 30%", "motion": "stretches P–O antisymmetrically"}, {"frequency_cm-1": 1255, "symmetry": "B (⊥ b)", "relative_intensity": 1, "raman_active": true, "kinetic_energy": "O 66%, P 32%", "motion": "stretches P–O antisymmetrically"}, {"frequency_cm-1": 1260, "symmetry": "A (∥ b)", "relative_intensity": 1, "raman_active": true, "kinetic_energy": "O 67%, P 32%", "motion": "stretches P–O antisymmetrically"}]}, "structure": {"cell": {"a": 16.667, "b": 5.137, "c": 13.603, "beta": 91.35}, "sites": [["Al", "4c", 0.0494, 0, 0.2315], ["Al", "4c", 0.1483, 0.3942, 0.537], ["Al", "4c", 0.1679, 0.512, 0.9148], ["P", "4c", 0.054, 0.5002, 0.731], ["P", "4c", 0.146, 1.0114, 0.0391], ["P", "4c", 0.1649, 0.8946, 0.4129], ["O", "4c", 0.014, 0.3169, 0.2419], ["O", "4c", 0.0262, 0.7815, 0.7413], ["O", "4c", 0.0809, 0.9497, 0.1121], ["O", "4c", 0.0772, 0.4512, 0.6249], ["O", "4c", 0.1401, 0.6189, 0.4414], ["O", "4c", 0.1322, 0.0848, 0.4888], ["O", "4c", 0.1337, 0.2877, 1.0001], ["O", "4c", 0.1272, 0.4536, 0.7986], ["O", "4c", 0.1313, 0.9569, 0.3109], ["O", "4c", 0.1399, 0.8215, 0.9528], ["O", "4c", 0.2283, 0.987, 0.0908], ["O", "4c", 0.2438, 0.4171, 0.5902]], "relaxed_in": "r²SCAN", "starting_structure": "a measured one from the Crystallography Open Database"}, "ground_state": {"method": "r²SCAN", "program": "dft", "energy_above_hull_meV_per_atom": 14, "magnetic_order": "none"}, "notes_on_the_results": {"notes": ["The Born charges, as means over directions and each element's atoms, are 2.83 for Al, 3.50 for P and −1.58 for O. A line's dipole needn't follow from the mean Born charges, since their principal values run from −2.90 to −0.90 for O.", "The lowest vibration at Γ, at 28 cm⁻¹, is too near zero to tell whether the crystal would distort.", "The remaining notes are on the crystal's structure and ground state.", "The crystal's relaxation moved far from the starting structure.", "The crystal lies 14 meV per atom above another structure of this formula, a measured one (COD 9010367) in space group P3_121."]}, "run_times": {"this_property": ["r²SCAN DFPT Γ-point phonons, permittivity and Born charges with their ground state (36 atoms, 24 k-points, further k-points of its own for the field's response): 4.3 min on 16 vCPUs (Intel Xeon)."]}}